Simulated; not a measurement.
{"formula": "YH2", "space_group": "Fm-3m", "property": "relaxed structure and ground state", "method": {"name": "r²SCAN+rVV10", "program": "dft", "in_general": "The crystal is relaxed with density functional theory in a plane-wave PAW code, using r²SCAN+rVV10, with spin. That is r²SCAN, a meta-GGA functional, with the nonlocal rVV10 term for dispersion forces. DFT starts from a learned potential's guess (PET-MAD or PET-OMat) where that lies near the starting structure, and from the starting structure too where the guess goes far. A few collinear magnetic orders are tried wherever a moment survives, and the relaxation keeps the starting symmetry unless such an order lowers it. All this is at 0 K, for perfectly ordered crystals, without zero-point energy, spin–orbit coupling or a Hubbard U."}, "structure": {"cell": {"a": 5.188}, "sites": [["Y", "4a", 0, 0, 0], ["H", "8c", 0.25, 0.25, 0.25]], "relaxed_in": "r²SCAN+rVV10", "starting_structure": "a measured one from the Crystallography Open Database", "before_relaxation": {"space_group": "Fm-3m", "cell": {"a": 5.199}, "sites": [["Y", "4a", 0, 0, 0], ["H", "8c", 0.25, 0.25, 0.25]]}}, "values": {"volume_Å3_per_atom": 11.64, "density_g_per_cm3": 4.32, "formation_energy_eV_per_atom": -0.824, "cohesive_energy_eV_per_atom": 3.83, "band_gap_eV": 0.0, "magnetic_order": "none"}, "measured": ["Measured at an unlisted temperature: a = 5.199 Å (Wyckoff, Crystal Structures, volume 1, 1963; COD 9009050). The relaxed volume is 0.6% smaller."], "notes_on_the_results": {"notes": ["Relaxed YH₂: space group Fm-3m, 3 atoms in the primitive cell, 11.64 Å³ per atom, 4.32 g/cm³", "Neighbours: Y has 8 H at 2.25 Å and 12 Y at 3.67 Å [YH₈ cube]. H has 4 Y at 2.25 Å.", "Formation energy: −0.824 eV per atom, from hcp Y (space group P6_3/mmc, ferromagnetic in r²SCAN+rVV10, unlike the real metal; the moments lower it by about 40 meV per atom) and H₂ molecules.", "Cohesive energy: 3.83 eV per atom, from free atoms. The elements' own are Y 4.34, H 2.34. The calculated values leave out spin–orbit coupling.", "Magnetism: no moments.", "This is the lowest state found from two collinear starts. On the structure relaxed from parallel spins, rougher runs with fewer k-points give the states these energies in meV per Y: parallel, −3.3; no moments, 0. With each relaxed and with the full k-points, none of them keeps its moments.", "Band gap (r²SCAN+rVV10): none, so it is a metal. The density of states at the Fermi level, averaged over about 0.1 eV, is 0.21 per eV per atom."]}, "run_times": {"this_calculation": ["The learned potential PET-MAD, first guess at the structure, which DFT may not use (3 atoms): 15 s on 4 vCPUs (Intel Xeon).", "r²SCAN+rVV10 single point, 4 runs (3 atoms): from 4 s (6×6×6 k-mesh, spin-polarised) to 5 s (1,024 k-points, spin-polarised, light settings) on 4 vCPUs, summing to 18 s.", "r²SCAN+rVV10 relaxation, 2 runs (3 atoms, 5 steps): 8 s (18×18×18 k-mesh) and 9 s (1,024 k-points) on 4 vCPUs.", "r²SCAN+rVV10 relaxation (3 atoms, 18×18×18 k-mesh, spin-polarised, 5 steps): 7 s on 16 vCPUs (AMD EPYC).", "r²SCAN+rVV10 single point with band energies (3 atoms, 11×11×11 k-mesh, bands at 199 k-points): 5 s on 4 vCPUs (Intel Xeon).", "Together these used 5.5 vCPU-minutes."]}}